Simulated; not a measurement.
{"formula": "CsHgGeSe3", "space_group": "C2/m", "property": "vacancy", "of": {"defect": "Se vacancy", "site": ["Se", "4i", 0.3386, 0, 0.1425], "charge": 0}, "method": {"name": "r²SCAN+rVV10 supercell, relaxed in a fixed cell", "program": "dft", "known_error": "In 25 pure metals the vacancy's energy was 0.3 eV from the measured one on average and up to 1.1 eV off, and five vacancies other than O's in compounds with a gap were 0.2 to 1.1 eV too low; no alloy or metallic compound was checked, and of magnetic compounds only two oxides, whose O vacancies were 0.3 and 0.9 eV too high."}, "notes": ["It is in a supercell of 72 atoms that repeats every 12.8 Å.", "In the compound the chemical potential of Se is at most its element's, and wherever it is lower, the vacancy costs less by as much.", "Only the neutral defect was calculated, though in a crystal with a gap a charged one may cost less.", "An element's sites are numbered in the order in which the structure lists them.", "The values leave out spin–orbit coupling.", "The remaining notes are on the crystal's structure and ground state.", "The gap in r²SCAN+rVV10 is typically 20 to 30% too narrow, by our tests."], "structure": {"cell": {"a": 12.813, "b": 7.659, "c": 8.173, "beta": 106.6}, "sites": [["Cs", "4i", 0.1666, 0, 0.7245], ["Hg", "4g", 0, 0.2596, 0], ["Ge", "4i", 0.4963, 0, 0.6479], ["Se", "4i", 0.3386, 0, 0.1425], ["Se", "8j", 0.1, 0.2427, 0.313]], "relaxed_in": "r²SCAN+rVV10", "starting_structure": "a calculated one from the Alexandria database"}, "values": {"formation_energy_with_its_atom_put_in_its_element_eV": 1.23, "the_same_with_no_atom_moved_eV": 1.95, "element_as": "trigonal Se (space group P3_121)", "change_of_net_moment_muB": 0.0}, "ground_state": {"method": "r²SCAN+rVV10", "program": "dft", "energy_above_hull_meV_per_atom": 39, "magnetic_order": "none"}, "notes_on_the_results": {"notes": ["Of the sites that DFT relaxed, the cheapest is Se1.", "Relaxing moves the nearest atom, Ge, by 0.70 Å inwards.", "The crystal's gap in r²SCAN+rVV10 is 1.60 eV, and the vacancy leaves no level deep in it, and no free electrons or holes. Its filled levels lie in the valence band or near it, so any electrons that it frees lie that low, which doesn't rule out a deep donor.", "A learned potential (PET-OMat) gave DFT its first guesses, and found no other low minimum by pushing the atoms around this vacancy. From the undistorted crystal, DFT reached the same energy. Also relaxed: Se2, 0.23 eV higher (its largest move is Hg's 0.85 Å and its shortest new contact is Ge–Hg at 2.62 Å)."]}, "run_times": {"this_property": ["The learned potential PET-OMat, relaxations of a supercell with a vacancy (71 atoms, 2 defect positions): 2.5 min on 16 vCPUs (AMD EPYC).", "r²SCAN+rVV10 relaxation in a fixed cell, 6 runs (3 k-points): from 27 s (71 atoms, 7 steps) to 4.1 min (71 atoms, 18 steps) on 16 vCPUs, summing to 8.3 min.", "r²SCAN+rVV10 single point, 13 runs (71 atoms): from 15 s (3 k-points) to 94 s (3 k-points, spin-polarised) on 16 vCPUs, summing to 14 min.", "r²SCAN+rVV10 single point (12 atoms, 72 k-points): 30 s on 4 vCPUs (Intel Xeon).", "Together these used 6.7 vCPU-hours.", "Its runs, timed or not, include those on the perfect crystal, but not any shared ones behind its element's energy."]}}